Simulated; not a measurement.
{"material": "Al0.67Sc0.33N with Ti on 12.5% of the cation sites and compensating vacancies on 4.17% of the cation sites, stress-free", "wanted": "its permittivity, stiffness and piezoelectric constants", "series": ["Wurtzites with 6 Ti on cation sites and 2 cation vacancies, in a cell of 48 formula units, stress-free: the host changes", "Al0.67Sc0.33N with 6 X on cation sites and 2 cation vacancies, in a cell of 48 formula units, stress-free: the element X changes", "Al0.67Sc0.33N with 3n Ti on cation sites and n cation vacancies, in a cell of 48 formula units, stress-free: the number n changes"], "method": "Plane-wave PAW DFT in our DFT code, at 0 K, in a neutral periodic cell of 48 formula units, Al24Sc16Ti6N48, with a smooth cutoff centred at 570 eV (510 in HSE06). Structures were searched with the learned potential PET-MAD, and relaxed on the forces of r²SCAN+rVV10. The cations are in one fixed quasi-random arrangement. Vacancies and guest anions are on the lowest sites that a search of the stress-free phase found. The cell's a and c are relaxed, and it keeps its hexagonal shape. Values in r²SCAN, PBEsol, LDA and HSE06 are each relaxed again in that functional, on its own lattice. Gaps are between the last filled and the first empty level on four k-points that include Γ, after a search for lower electronic states. Optical permittivities and Born charges are by perturbation theory, on k-points that our DFT code refines. The ions' harmonic response, the stiffness and the Berry phases are by finite differences on the k-point (¼, ¼, ¼), and in HSE06 on those four points.", "definitions": "Permittivities are relative and at fixed strain, stiffnesses are at fixed field, and piezoelectric constants are the proper ones. All are those of one domain, with no part from moving walls, hopping defects or a change of phase. Axis 3 is c, from a cation to the anion that it bonds along c, and the tensors are averaged about it. d33f = e33/C33 and e31f = e31 − e33·C13/C33 are a clamped film's, kt² = e33²/(e33² + ε₀·ε33·C33), and the sound speed is the longitudinal one at open circuit. The effective polar frequency is that at which one vibration with all the Born charges' strength would give the ions' part of the permittivity. The shifts are means along axis 3, for a field or a strain along it, and linearity is tested only there. Coordinations are Hoppe's effective ones.", "known_errors": ["Mean errors of r²SCAN+rVV10 against measurements at room temperature, with marks that were set beforehand: undoped wurtzites' stiffness, 5% on 15 values (mark 10%); undoped wurtzites' piezoelectric constants, 17% on 6 values (mark 20%); undoped wurtzites' static permittivity, 8% on 5 values (mark 15%); AlScN's stiffness, 5% on 14 values (mark 10%) and 8% on 6 changes with doping (mark 50%); AlScN's piezoelectric constants e, 10% on 11 values (mark 20%) and 22% on 2 changes with doping (mark 50%); AlScN's piezoelectric constants d, 13% on 7 values (mark 30%); d33 in wurtzite alloys other than AlScN, 57% on 4 values (mark 30%), which misses; their gain in d33, 37% on 6 changes with doping (mark 50%); AlN alloys' coupling, 36% on 7 values (mark 30%) and 65% on 2 changes with doping (mark 50%), which misses; AlN alloys' sound speed, 6% on 5 values (mark 7%) and 20% on 3 changes with doping (mark 50%); AlN alloys' static permittivity, 19% on 8 values (mark 20%); wurtzites' optical permittivity, 12% on 11 values (mark 10%) and 37% on 5 changes with doping (mark 50%), which misses.", "For AlN and its alloys alone, the sizes were off by these amounts: static permittivity −35 to +15% (9 values); constants e −13 to +24% (14 values); constants d −22 to +28% (9 values); coupling −4 to +94% (7 values); stiffness −16 to +14% (19 values); optical permittivity −6 to −3% (3 values).", "Most alloys' measured values are films' or resonators', and laboratories differ by up to about half, so that error may not all be the method's. Strained films, GaN's piezoelectric constants and hosts other than AlN, GaN and ZnO weren't checked against measurements.", "Against denser k-meshes, in three alloys, the semilocal permittivities, stiffnesses and e33 moved by 0.2% at most, and the shears' e by under 2%.", "In 8 polar cells VASP, along our DFT code's patterns of shifts, differed on average by 12.6% in the ions' part of ε33, 1.2% in e33 and 0.3% in C33.", "In 12 nitride alloys, the standard deviation between two or three quasi-random arrangements was 0 to 8% in e33, 1 to 12% in d33f and 0 to 5% in ε33."], "phases": {"wurtzite": {"static_permittivity_33": {"r²SCAN+rVV10": 20.15, "r²SCAN": 20.1, "HSE06": 20.02}, "static_permittivity_11": {"r²SCAN+rVV10": 10.7, "r²SCAN": 10.75, "HSE06": 10.46}, "optical_permittivity_33": {"r²SCAN+rVV10": 5.99, "r²SCAN": 5.94, "HSE06": 5.56}, "optical_permittivity_11": {"r²SCAN+rVV10": 5.55, "r²SCAN": 5.51, "HSE06": 5.2}, "e33_C_per_m2": {"r²SCAN+rVV10": 3.58, "r²SCAN": 3.39, "HSE06": 3.56}, "e31_C_per_m2": {"r²SCAN+rVV10": -0.66, "r²SCAN": -0.59, "HSE06": -0.62}, "e15_C_per_m2": {"r²SCAN+rVV10": -0.1, "r²SCAN": -0.1, "HSE06": -0.09}, "d33_pm_per_V": {"r²SCAN+rVV10": 68.2, "r²SCAN": 54.6, "HSE06": 66.9}, "d31_pm_per_V": {"r²SCAN+rVV10": -22.5, "r²SCAN": -18.1, "HSE06": -21.9}, "d15_pm_per_V": {"r²SCAN+rVV10": -0.9, "r²SCAN": -0.9, "HSE06": -0.8}, "d33f_pm_per_V": {"r²SCAN+rVV10": 25.41, "r²SCAN": 22.88, "HSE06": 25.3}, "e31f_C_per_m2": {"r²SCAN+rVV10": -4.06, "r²SCAN": -3.57, "HSE06": -4.0}, "thickness_coupling_kt2_percent": {"r²SCAN+rVV10": 33.8, "r²SCAN": 30.3, "HSE06": 33.7}, "C33_GPa": {"r²SCAN+rVV10": 141, "r²SCAN": 148, "HSE06": 141}, "C11_GPa": {"r²SCAN+rVV10": 277, "r²SCAN": 275, "HSE06": 281}, "C12_GPa": {"r²SCAN+rVV10": 157, "r²SCAN": 152, "HSE06": 155}, "C13_GPa": {"r²SCAN+rVV10": 134, "r²SCAN": 130, "HSE06": 134}, "C44_GPa": {"r²SCAN+rVV10": 113, "r²SCAN": 110, "HSE06": 115}, "sound_speed_along_c_km_per_s": {"r²SCAN+rVV10": 7.83, "r²SCAN": 7.85, "HSE06": 7.82}, "gap_eV": {"r²SCAN+rVV10": 2.45, "r²SCAN": 2.48, "HSE06": 3.33}, "lattice_constants_A": {"r²SCAN+rVV10": [3.345, 4.781], "r²SCAN": [3.343, 4.818], "HSE06": [3.345, 4.782]}, "no_value": {"PBEsol": "It flattened into the non-polar layered structure. It ended with a mean buckling of 0.0 Å, 24 columns flat, and its atoms 0.14 Å rms sideways from their sites.", "LDA": "It flattened into the non-polar layered structure. It ended with a mean buckling of 0.0 Å, 24 columns flat, and its atoms 0.14 Å rms sideways from their sites."}, "what_explains_them_in_r²SCAN+rVV10": {"c_over_a": 1.43, "mean_u": 0.4238, "least_and_most_buckling_of_a_column_A": [0.01, 0.51], "volume_per_cation_site_A3": 23.16, "density_g_per_cm3": 3.475, "by_element": {"Al": {"coordination": 4.0, "bond_A": 1.905, "bader_charge_e": 2.5, "born_charge_11_33_e": [2.73, 2.83], "shift_against_N_pm_per_MV_per_cm": 0.4, "shift_against_N_pm_per_percent_of_strain": 1.56}, "Sc": {"coordination": 4.2, "bond_A": 2.094, "bader_charge_e": 1.89, "born_charge_11_33_e": [3.1, 3.51], "shift_against_N_pm_per_MV_per_cm": 0.68, "shift_against_N_pm_per_percent_of_strain": 2.11}, "Ti": {"coordination": 4.0, "bond_A": 1.949, "bader_charge_e": 2.04, "born_charge_11_33_e": [3.72, 4.4], "shift_against_N_pm_per_MV_per_cm": 0.7, "shift_against_N_pm_per_percent_of_strain": 2.23}, "N": {"coordination": 3.7, "bond_A": 1.956, "bader_charge_e": -2.13, "born_charge_11_33_e": [-2.87, -3.13]}}, "largest_shear_stress_that_the_held_shape_leaves_GPa": 0.6, "vacancies'_and_guest_anions'_sites": [{"what": "cation vacancy", "bonded_sites": ["N", "N", "N", "N"], "nearest_dopant_A": 3.1, "nearest_vacancy_A": 3.1}, {"what": "cation vacancy", "bonded_sites": ["N", "N", "N", "N"], "nearest_dopant_A": 3.1, "nearest_vacancy_A": 3.1}], "effective_polar_frequency_11_33_per_cm": [600, 392], "ions'_part_of_the_permittivity_33": {"linear": 14.16, "between fields of ±1 MV/cm": 14.16}, "with_the_ions_clamped": {"e33_C_per_m2": -0.37, "C33_GPa": 336}, "ions'_part_of_e33_C_per_m2": {"linear": 3.95, "between strains of ±0.5%": 3.96}}}}, "changes": {"from": "AlN with Sc on 33.3% of the cation sites, stress-free", "the wurtzite phase's static permittivity along c": {"r²SCAN+rVV10": 7.22, "r²SCAN": 7.21, "HSE06": 7.24, "methods_agree_on_the_sign": "yes"}, "the wurtzite phase's e33, in C/m²": {"r²SCAN+rVV10": 1.06, "r²SCAN": 0.98, "HSE06": 1.03, "methods_agree_on_the_sign": "yes"}, "the wurtzite phase's d33 with its plane clamped, in pm/V": {"r²SCAN+rVV10": 13.35, "r²SCAN": 11.56, "HSE06": 13.13, "methods_agree_on_the_sign": "yes"}, "the wurtzite phase's thickness coupling kt², in %": {"r²SCAN+rVV10": 12.8, "r²SCAN": 11.0, "HSE06": 12.3, "methods_agree_on_the_sign": "yes"}, "the wurtzite phase's C33, in GPa": {"r²SCAN+rVV10": -68, "r²SCAN": -65, "HSE06": -67, "methods_agree_on_the_sign": "yes"}}, "r²SCAN+rVV10_structure_of_the_wurtzite_phase": {"cell_A": [[10.034, 0.0, 0.0], [0.0, 11.586, 0.0], [0.0, 0.0, 9.562]], "fractional_positions": {"Al": "0.9992 0.0111 0.0082; 0.1677 0.2407 0.0121; 0.9936 0.1598 0.2550; 0.9932 0.0057 0.5068; 0.9948 0.1633 0.7601; 0.1561 0.9253 0.2587; 0.1628 0.9277 0.7559; 0.3383 0.1652 0.2656; 0.5066 0.4077 0.2666; 0.5143 0.2465 0.5051; 0.3393 0.4976 0.0158; 0.4978 0.7484 0.0028; 0.5113 0.9203 0.2606; 0.5086 0.7504 0.5073; 0.5050 0.9119 0.7511; 0.8343 0.2471 0.0069; 0.6698 0.1621 0.2593; 0.6698 0.9996 0.5114; 0.8266 0.2390 0.5095; 0.6749 0.1629 0.7570; 0.8330 0.9255 0.2594; 0.6694 0.5025 0.5110; 0.6673 0.6742 0.7554; 0.8378 0.9265 0.7485", "Sc": "0.1619 0.4093 0.2405; 0.9941 0.4966 0.9792; 0.1605 0.7569 0.9708; 0.1479 0.7539 0.5131; 0.3345 0.9988 0.0028; 0.5021 0.2521 0.9992; 0.3376 0.9907 0.4892; 0.3362 0.1637 0.7349; 0.5034 0.4181 0.7326; 0.3324 0.6776 0.2413; 0.3292 0.4983 0.4811; 0.3356 0.6682 0.7426; 0.6704 0.9987 0.9926; 0.8366 0.4125 0.2759; 0.8363 0.7594 0.9715; 0.6674 0.6695 0.2369", "Ti": "0.1583 0.2446 0.4922; 0.1645 0.4060 0.7517; 0.9932 0.6772 0.2282; 0.8374 0.4113 0.7188; 0.6628 0.4949 0.9955; 0.8266 0.7541 0.5096", "N": "0.9947 0.0032 0.2059; 0.1662 0.2269 0.2146; 0.9857 0.1639 0.4518; 0.1640 0.3964 0.4564; 0.0000 0.0070 0.7023; 0.1493 0.2435 0.6970; 0.0011 0.1737 0.9583; 0.1850 0.4040 0.9696; 0.9950 0.5053 0.2048; 0.1569 0.7672 0.2127; 0.9748 0.6849 0.4374; 0.1482 0.9294 0.4549; 0.0018 0.4754 0.7508; 0.1746 0.7696 0.7314; 0.9961 0.6669 0.0051; 0.1535 0.9370 0.9545; 0.3386 0.0010 0.2327; 0.5023 0.2458 0.2219; 0.3421 0.1753 0.4707; 0.5149 0.4103 0.4689; 0.3388 0.9889 0.7111; 0.5201 0.2428 0.7063; 0.3259 0.1710 0.9541; 0.4959 0.4264 0.9528; 0.3484 0.4917 0.2225; 0.5025 0.7679 0.1993; 0.3406 0.6799 0.4686; 0.5228 0.9083 0.4576; 0.3195 0.4906 0.6988; 0.5138 0.7541 0.7041; 0.3416 0.6571 0.9750; 0.5008 0.9020 0.9468; 0.6687 0.0034 0.2120; 0.8335 0.2383 0.2058; 0.6677 0.1591 0.4579; 0.8110 0.3996 0.4925; 0.6673 0.0025 0.7122; 0.8357 0.2360 0.7064; 0.6782 0.1716 0.9528; 0.8133 0.4027 0.9445; 0.6583 0.4869 0.1984; 0.8306 0.7710 0.2014; 0.6635 0.6610 0.4580; 0.8325 0.9260 0.4604; 0.6766 0.5162 0.7100; 0.8142 0.7672 0.7129; 0.6559 0.6615 0.9616; 0.8509 0.9343 0.9438"}}, "run_times": ["one phase's search with PET-MAD, and its r²SCAN+rVV10 relaxations in our DFT code, 2 runs (94 atoms): 918 to 2,485 s each on 4 vCPUs (AMD EPYC).", "r²SCAN+rVV10 relaxations and responses to fields and strains, for 1 phase, in our DFT code (94 atoms): 1,143 s on 16 vCPUs (Intel Xeon).", "the phases relaxed again in r²SCAN, in our DFT code, with steps from PET-MAD (94 atoms): 74 s on 8 vCPUs (AMD EPYC).", "r²SCAN relaxations and responses to fields and strains, for 1 phase, in our DFT code (94 atoms): 628 s on 16 vCPUs (AMD EPYC).", "the phases relaxed again in PBEsol, in our DFT code, with steps from PET-MAD (94 atoms): 98 s on 8 vCPUs (AMD EPYC).", "the phases relaxed again in LDA, in our DFT code, with steps from PET-MAD (94 atoms): 105 s on 8 vCPUs (AMD EPYC).", "HSE06 relaxations and responses to fields and strains, for 1 phase, in our DFT code (94 atoms): 156 s on one H200."]}